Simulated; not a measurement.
{"formula": "Rb2NaMgF6", "space_group": "Fm-3m", "property": "magnetic ground state among collinear orders", "method": {"name": "r²SCAN", "program": "dft", "known_error": "On oxides and halides that come out as metals without a U in our tests, it told rightly whether a magnet has a net moment or is an antiferromagnet in 25 of 44, and gave moments to 32 of 38 that have no magnetic order. Its competing phases and elements may have used any of our builds. Put on one zero, their energies agreed within 0.13 meV per atom in nine of ten, but about one magnetic run in fifty ended in another state."}, "notes": ["The moments are spins alone, and a site's is that within a sphere whose radius is about 0.4 of its atom's shortest bond.", "r²SCAN can give a metal moments that are too large, or that the real one lacks, and can choose the wrong order."], "caution": "Some of these results are doubtful; see the notes after them.", "structure": {"cell": {"a": 8.457}, "sites": [["Rb", "8c", 0.25, 0.25, 0.25], ["Na", "4a", 0, 0, 0], ["Mg", "4b", 0.5, 0.5, 0.5], ["F", "24e", 0.2668, 0, 0]], "relaxed_in": "r²SCAN", "starting_structure": "a calculated one from the Alexandria database"}, "values": {"magnetic_order": "ferromagnetic", "kind_of_order_is_decided_in_this_method": false, "net_moment_μB_per_formula_unit": 1.0, "magnetisation_T": 0.077, "site_moments_μB": {"F": 0.16}, "spin_polarisation_at_fermi_level_percent": -100, "whole_band_gap_of_the_insulating_spin_eV": 8.54, "list_of_orders": [{"order": "parallel spins", "energy_meV_per_magnetic_atom": 0}, {"order": "spins opposed in half of the F–F pairs at 3.19 Å", "energy_meV_per_magnetic_atom": 3.8}, {"order": "spins opposed in 2/3 of the F–F pairs at 3.19 Å (0.2 μB on only 2/3 of the F)", "energy_meV_per_magnetic_atom": 7.5}, {"order": "no moments", "energy_meV_per_magnetic_atom": 15.6}]}, "ground_state": {"method": "r²SCAN", "program": "dft", "energy_above_hull_meV_per_atom": 38}, "notes_on_the_results": {"notes": ["By their coarse meshes of k-points, the list's energies can be several meV off.", "The polarisation is averaged over about 0.1 eV, and is negative since it favours the minority spin.", "The magnetic order is undecided, since the lowest states are too close to rank with confidence. One of them has opposed spins and no net moment, and the values are for another.", "This is the lowest state found from 13 collinear starts. The list's distances and energies, per F, are from rougher runs with fewer k-points, on the structure relaxed from parallel spins. With the two compared states relaxed and with the full k-points, the best other state of short period (spins opposed in 2/3 of the pairs at 3.19 Å) lies 7.1 meV per F higher. An order that turns over less often, as with two layers up and two down, or unevenly, as with one spin in four, lies closer to parallel spins, at +3.2 meV per F with the full k-points, but isn't counted as the best other state.", "It is a half-metal, with its gap in the majority spin. The crystal's carriers and moments are those of holes in its anions' p bands. A functional without exact exchange spreads such holes too far, and so can a hybrid on the same symmetric structure. A real crystal would probably trap them, on single anions or in bonds between two, and not be a magnetic metal."]}}